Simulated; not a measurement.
{"property": "capture of carriers at a defect's level", "host": "hafnon, HfSiO₄", "formula": "HfSiO4", "space_group": "I4_1/amd", "defect": "La on a site of Hf", "symbol": "La_Hf", "level": "(+1/0)", "series": ["Capture at the levels of La_Hf in hafnon, HfSiO₄", "Capture at the (+1/0) level of La_Hf in hafnon, HfSiO₄, alone and with a neighbouring defect", "Capture at the (+1/0) level of defects on a site of Hf in hafnon, HfSiO₄", "Capture at the (+1/0) level of La on a cation's site, in several hosts"], "method": "Every value is calculated by DFT, and not measured, in our plane-wave PAW DFT code. Each is under its method's name: the screened hybrid HSE06; DD-r²SCAN, which is r²SCAN with a share of 1/ε∞ = 0.269 of unscreened exact exchange; the middle-range hybrid HISS; or plain r²SCAN, whose gap is too narrow. The cell has 180 sites, on r²SCAN's lattice, with one mean-value k-point and smooth cutoffs centred on 510 eV (HSE06 and HISS) and 540 eV (DD-r²SCAN and r²SCAN). Each charge's start came from a search of many sites, shapes and spins in r²SCAN and HSE06, on an earlier build. HSE06 relaxed those starts. To find two states that a downhill path joins, one charge's structure is then given the other charge and relaxed. Each method relaxed both states at those spins, and followed each along the line through the minima, with closed shells kept unpolarised. Lower electronic states were searched for at both minima's structures, and not at the other points. The points take a looser SCF tolerance than the default, which moved a test's energy by under 0.2 meV. Where the carrier leaves its orbital on the defect, the difference of the two curves is extended as a straight line. Levels have Kumagai and Oba's correction (Phys. Rev. B 89, 195205), and count from that method's own band edges. The ions beyond the cell are added, as a second vibration that a point charge displaces, to the relaxation energies, Huang–Rhys factors, light, barriers and cross-sections. Cross-sections follow Alkauskas, Yan and Van de Walle (Phys. Rev. B 90, 075202), on each method's anharmonic curves. All take HSE06's electron–phonon coupling with the bands within 26 meV of the edge, uncorrected for the cell's charge, and a point charge's Sommerfeld factor at HSE06's harmonic mean mass. That analysis is by our own code. There is no spin–orbit coupling, dispersion term, vibrational entropy or narrowing of the gap by vibrations.", "lab_check": {"result": "This kind missed most of the marks that were set before it was compared with measurements. Only its levels passed. The figures are HSE06's, mostly for Si, Ge and GaN, and no gate oxide or silicon nitride was checked.", "levels": "Passed in HSE06 and DD-r²SCAN, and missed in the other two. 55 of 57 were found, and missed by 0.13 eV on average (10% of the gap), and by up to 0.67. DD-r²SCAN's missed by 0.13, HISS's by 0.18 and r²SCAN's by 0.28. Differences within a host missed by 0.14 eV, which is 90% of their mean size, though those over 0.2 eV had the right sign in 93% of pairs. The only three in oxides (Ga₂O₃ and ZnO) were all about 0.4 eV too shallow (34 to 71% of their depth). HSE06's gaps of GaN and AlN are 8% too narrow, and the other hybrids' 5 to 16% too wide. Oxides' gaps may be further off.", "relaxation_energies": "Missed. 20 were too large by 0.17 eV on average (53% of the measured mean), as an offset and not a factor, and the other hybrids' were larger still. In GaN about 0.07 eV of that comes from how the measured ones are defined. Changes within a host were good to 28%, and those over 0.1 eV had the right sign in 96% of pairs. Ten phonon energies were 37% too low, largely as they leave out the ions beyond the cell.", "light": "Missed. All 16 energies were too low, by 0.45 eV on average (17%; DD-r²SCAN's missed by 12% and HISS's by 11%) and by up to 1.3 in ZnO, though changes over 0.2 eV within a host all had the right sign. Ten widths in GaN were within 11% on average, but their order was unreliable.", "cross_sections": "Missed badly. 30 of 44 got a value. The 16 that release under three times their relaxation energy were off by a median factor of 10, and by up to 10⁵. The other 14 were off by a median factor of about 6,000, and by up to 10¹⁰ or more, nearly all too low, as were all 7 at attractive centres.", "barriers": "Missed. The cross-sections' own had a value for only 11, which missed by 0.02 eV on average, or as much as their size. Of the 16 classical barriers on the curves, 8 were under 0.1 eV, and the rest were 0.12 to 2.3 eV. So a high barrier or a small cross-section here doesn't show that the real capture is slow."}, "known_error": "A random sample, of 69 levels of 25 defects, was repeated in HSE06 in a cell about twice as large, at one k-point. In gaps over 2 eV the levels moved by 0.3% of the gap on average, the relaxation energies by 1.5% of their mean and the barriers by 5% of theirs. In narrower gaps those were 1.3%, 7% and 27%, the last mostly in a few cases. Cross-sections typically moved under twofold, but at worst by over 10⁵ (in Ge). By the later, fuller set of those repeats, about one in nine distances between the minima, and one in seven Huang–Rhys factors, moved by 10% or more. Searching 26 crossings in all coordinates changed their barriers by about 20% of their mean, and lowered 5 by over 0.1 eV. In a small cell, VASP's HSE06 repeated 172 sums of the two relaxation energies to 0.3% of their mean in the wider gaps, and to 0.5% in the narrower. In one more it ended in another electronic state, and was 55% higher. A barrier that rests on an extended curve is rough. Searching 61 defects again, with three times the random moves, found a lower state at 7 of their 183 stable charges (4%).", "definitions": "Q is the mass-weighted distance along the straight line from the higher charge's minimum (x = 0) to the lower's (x = 1). A charge's relaxation energy is its energy at the other's structure above its own minimum. Its phonon energy is from the cell's curvature along Q about that minimum, and its Huang–Rhys factor counts the phonons in its relaxation. A barrier on the curves is the least classical energy at which the two states meet, with the carrier at its band's edge. Tunnelling or a crossing off the line can make a real activation energy far lower, and a repulsive centre's field adds to it. Marcus's is (released − λ)²/4λ, for the mean relaxation energy λ, where the two are within twofold. A capture is inverted if it releases more than the final charge's relaxation energy. Light's energies are vertical ones, between the level and that band's edge. They're given where they lie in the gap and both charges keep the carrier on the defect, and don't show that it glows. A width is at half height, for a Gaussian. It takes one vibration along the line for all those in the cell, and so is narrower than they would give wherever soft and stiff ones both take part. A cross-section is for direct capture by many phonons alone, into one final structure, and is the coefficient over √(3kT/m), with the density-of-states mass. It leaves out capture through excited or hydrogen-like states, other vibrations, Auger capture and light, so a real one can be far larger. The carrier is taken to be in its band, though many oxides trap holes by themselves. A host's atom between the sites, with an empty site beside it, has sometimes just swung aside by about 1 Å, with its bonds whole. A small v is a vacancy.", "notes_with_values_in_HSE06_unless_they_name_another_method": ["Some of these results are doubtful; see the notes after them."], "band_gap_eV": {"HSE06": 7.24, "DD-r²SCAN": 8.59, "HISS": 8.21, "r²SCAN": 5.99}, "level_above_valence_band_eV": {"HSE06": 0.34, "DD-r²SCAN": 1.02, "HISS": 0.76, "r²SCAN": -0.11}, "distance_between_the_minima_u½Å": {"HSE06": 3.72, "DD-r²SCAN": 3.79, "HISS": 3.83, "r²SCAN": 0.44}, "longest_move_of_an_atom_Å": {"HSE06": 0.44, "DD-r²SCAN": 0.4, "HISS": 0.4, "r²SCAN": 0.01}, "part_of_each_relaxation_energy_from_ions_beyond_the_cell_eV": 0.31, "states": [{"charge": 1, "net_spin_μB": 2, "structure_in_HSE06": "One La lies on an 8-fold site of Hf, with 8 O at 2.31 to 2.46 Å.", "relaxation_is_a_rough_one_from_an_extended_curve_in": "HSE06", "relaxation_energy_eV": {"HSE06": 1.15, "r²SCAN": 0.32}, "phonon_energy_meV": {"HSE06": 26, "DD-r²SCAN": 28, "HISS": 28, "r²SCAN": 28}, "Huang_Rhys_factor": {"HSE06": 36.0, "DD-r²SCAN": 27.0, "HISS": 29.0, "r²SCAN": 3.8}}, {"charge": 0, "net_spin_μB": 1, "structure_in_HSE06": "One La lies on an 8-fold site of Hf, with 8 O at 2.30 to 2.48 Å.", "relaxation_energy_eV": {"HSE06": 1.61, "DD-r²SCAN": 1.77, "HISS": 1.83, "r²SCAN": 0.33}, "phonon_energy_meV": {"HSE06": 30, "DD-r²SCAN": 31, "HISS": 31, "r²SCAN": 32}, "Huang_Rhys_factor": {"HSE06": 46.0, "DD-r²SCAN": 50.0, "HISS": 52.0, "r²SCAN": 4.0}}], "electron_capture": {"reaction": "La_Hf(+1) + e⁻ → La_Hf(0)", "centre": "attractive", "energy_released_eV": {"HSE06": 6.9, "DD-r²SCAN": 7.57, "HISS": 7.44, "r²SCAN": 6.11}, "barrier_rests_on_an_extended_curve_in": "HSE06, DD-r²SCAN, HISS and r²SCAN", "barrier_on_the_curves_eV": {"HSE06": "over 2.5", "DD-r²SCAN": "over 2.5", "HISS": "over 2.5", "r²SCAN": "over 2.5"}, "emitted_light_eV": {"HSE06": 5.29, "DD-r²SCAN": 5.8, "HISS": 5.61, "r²SCAN": 5.78}, "its_width_at_0_K_eV": {"DD-r²SCAN": 0.64, "HISS": 0.64, "r²SCAN": 0.41}, "absorbed_light_that_frees_the_carrier_eV": {"DD-r²SCAN": 8.54}, "no_cross_section": "No usable electron–phonon coupling was obtained."}, "hole_capture": {"reaction": "La_Hf(0) + h⁺ → La_Hf(+1)", "centre": "neutral", "energy_released_eV": {"HSE06": 0.34, "DD-r²SCAN": 1.02, "HISS": 0.76, "r²SCAN": -0.11}, "barrier_rests_on_an_extended_curve_in": "HSE06, DD-r²SCAN and HISS", "barrier_on_the_curves_eV": {"DD-r²SCAN": 0.04}, "absorbed_light_that_frees_the_carrier_eV": {"HSE06": 1.95, "DD-r²SCAN": 2.79, "HISS": 2.59, "r²SCAN": 0.22}, "no_cross_section": "No usable electron–phonon coupling was obtained."}, "agreement_between_methods": {"the_level_lies": {"in the gap's lower half": "HSE06, DD-r²SCAN and HISS", "outside the gap": "r²SCAN"}, "the_lower_barrier_on_the_curves_is": {"the hole's": "HSE06, DD-r²SCAN, HISS and r²SCAN"}, "the_electron's_capture_is": {"inverted": "HSE06, DD-r²SCAN, HISS and r²SCAN"}}, "atoms_in_HSE06": {"orbital_that_takes_the_carrier": "By Löwdin's projections at x = 0.5 and one k-point, which can make like atoms differ, it has 40% on O10 (mostly p), 19% on O13 (mostly p) and 13% on O3 (mostly p), and 27% on the half of the atoms that is furthest from the defect.", "bonds_and_near_distances_that_change_most_Å_from_+1_to_0": ["Hf1–O10 2.892 → 2.369", "O10–O13 2.27 → 2.75", "O3–La1 2.435 → 2.303", "O12–Hf1 2.178 → 2.268", "Hf1–O11 2.188 → 2.274", "O13–Hf3 2.162 → 2.086", "Hf2–O14 2.180 → 2.251"], "columns": "atom | place at x = 0, in Å from the defect's middle | move to x = 1, in Å | moments at x = 0 and 1, in μB | Bader charges likewise", "nearest_atoms": ["La1 | 0.00 0.00 0.00 | 0.04 0.00 -0.02 | 0.01 0.01 | 2.27 2.27", "O1 | 2.28 -0.03 0.39 | 0.04 -0.01 -0.01 | 0.00 0.00 | -1.54 -1.55", "O2 | 0.04 -2.28 -0.38 | 0.01 -0.01 0.00 | 0.00 0.00 | -1.54 -1.54", "O3 | -2.41 -0.01 0.32 | 0.19 -0.04 0.06 | 0.09 0.00 | -1.51 -1.55", "O4 | 0.07 2.42 -0.32 | 0.00 0.01 0.00 | 0.08 0.08 | -1.51 -1.51", "O5 | 0.02 1.22 2.11 | 0.03 0.00 0.00 | 0.00 0.00 | -1.54 -1.54", "O6 | -1.22 -0.02 -2.12 | -0.02 0.00 0.02 | 0.00 0.00 | -1.54 -1.55", "O7 | 1.33 -0.01 -2.06 | 0.00 -0.01 -0.03 | 0.00 0.00 | -1.55 -1.55", "O8 | 0.01 -1.33 2.07 | 0.03 -0.01 0.00 | 0.00 0.00 | -1.55 -1.55", "Hf1 | -3.21 -0.06 -1.65 | -0.06 0.01 0.14 | 0.00 0.00 | 2.84 2.85", "O9 | 4.65 -0.04 0.46 | 0.03 0.00 0.00 | 0.00 0.00 | -1.53 -1.54", "O10 | -4.76 -0.28 0.78 | 0.17 0.24 -0.32 | 0.53 0.00 | -1.14 -1.54", "O11 | -3.30 1.16 -3.47 | -0.01 0.00 0.04 | 0.00 0.00 | -1.53 -1.54", "O12 | -3.27 -1.27 -3.46 | -0.01 0.00 0.04 | 0.00 0.00 | -1.53 -1.54", "Hf2 | -6.68 0.00 -0.03 | 0.09 -0.02 0.02 | 0.00 0.00 | 2.84 2.85", "O13 | -6.49 -1.21 1.92 | -0.09 -0.04 0.00 | 0.29 0.00 | -1.33 -1.54", "Hf3 | -6.51 -3.33 1.51 | -0.02 0.04 0.01 | 0.00 0.00 | 2.85 2.85", "O14 | -7.76 -0.03 -1.92 | -0.01 -0.01 0.00 | 0.00 0.00 | -1.54 -1.54"]}, "curves_in_HSE06": {"columns": "x | Q in u½Å | the cell's energy in eV above its own minimum, of La_Hf(+1) | of La_Hf(0). Brackets mark a point that the curve leaves out, as one charge's electrons are changing their state there or before it, and a dash one that wasn't obtained.", "points": ["-1.23 | -4.57 | 2.645 | –", "-0.95 | -3.54 | 1.437 | –", "-0.66 | -2.47 | 0.632 | –", "-0.39 | -1.45 | 0.199 | (1.584)", "0.00 | 0.00 | 0.000 | (1.304)", "0.25 | 0.93 | 0.062 | 0.778", "0.50 | 1.86 | 0.205 | 0.350", "0.75 | 2.79 | (0.325) | 0.090", "1.00 | 3.72 | (0.354) | 0.000", "1.31 | 4.89 | (0.521) | 0.165", "1.59 | 5.91 | (0.971) | 0.642", "1.83 | 6.83 | (1.745) | 1.450", "2.07 | 7.69 | (2.915) | 2.658"]}, "host_crystal": {"primitive_cell_Å": ["3.2906 3.2906 2.9854", "-3.2906 -3.2906 2.9854", "3.2906 -3.2906 -2.9854"], "supercell_matrix": [[3, 1, 1], [-1, 0, 2], [-2, -3, -2]], "nearest_image_Å": 13.7, "means_over_directions_in_r²SCAN": {"optical_permittivity": 3.72, "static_permittivity": 11.6, "mean_longitudinal_optical_phonon_meV": 95}, "masses_of_one_band_and_valley_in_HSE06": {"electron": {"density_of_states": 6.1, "harmonic_mean": 2.6}, "hole": {"density_of_states": 3.6, "harmonic_mean": 2.3}}}, "notes_on_the_results": {"notes_with_values_in_HSE06_unless_they_name_another_method": ["In HSE06, DD-r²SCAN and HISS the carrier changes its orbital on the defect between the minima. The curves keep to one orbital, so barriers beyond that change are less sure.", "In r²SCAN La_Hf(0) has a partly filled level, so its values are less sure.", "In r²SCAN an atom ended over 0.25 Å from its start, so the values are for another structure than HSE06's.", "In r²SCAN the level lies outside the gap, so one of the two charges would give up its carrier to a band.", "In r²SCAN the carrier's orbital reaches across much of the cell, so its values may depend on the cell's size."]}, "run_times": ["HSE06 relaxation and search for lower electronic states in our DFT code, 3 runs (180 atoms): 35 to 71 s each on one H100.", "HSE06 in our DFT code: both charges' relaxations, the points of both curves, and the searches for lower electronic states (180 atoms): 332 s on one H100.", "HSE06 relaxation of the perfect supercell, and band edges in the primitive cell, in our DFT code (180 atoms): 23 s on one H200.", "HSE06 electron–phonon couplings with the band edges in our DFT code (180 atoms): 182 s on one H100.", "DD-r²SCAN in our DFT code: both charges' relaxations, the points of both curves, and the searches for lower electronic states (180 atoms): 495 s on one H100.", "DD-r²SCAN relaxation of the perfect supercell, and band edges in the primitive cell, in our DFT code (180 atoms): 21 s on one H200.", "HISS in our DFT code: both charges' relaxations, the points of both curves, and the searches for lower electronic states (180 atoms): 446 s on one H100.", "HISS relaxation of the perfect supercell, and band edges in the primitive cell, in our DFT code (180 atoms): 57 s on one H200.", "r²SCAN in our DFT code: both charges' relaxations, the points of both curves, and the searches for lower electronic states (180 atoms): 1,558 s on 32 vCPUs (AMD EPYC 9755).", "r²SCAN relaxation of the perfect supercell, and band edges in the primitive cell, in our DFT code (180 atoms): 29 s on 32 vCPUs (AMD EPYC)."]}